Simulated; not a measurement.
{"formula": "DyPtBi", "space_group": "F-43m", "property": "a calculation that gave no result", "of": {"calculation": "the study of a defect", "settings": {"put": "vacancy", "on": "Bi", "light": true}}, "method": {"name": "the study of a defect, for the crystal as relaxed in r²SCAN", "program": "our DFT code"}, "notes": ["The remaining notes are on the crystal's structure and ground state.", "Dy is calculated as trivalent, with its 4f electrons held in the core, so their moment and levels are left out. Its PAW file is pslibrary's, regenerated with an added f projector that was set by agreement with VASP.", "The ground state's values with spin–orbit coupling are our DFT code's without it, plus the changes that VASP finds in r²SCAN, since our DFT code can't add it with our PAW files that hold 4f electrons in the core."], "caution": "The crystal's structure or ground state is in some doubt; see the notes after the results.", "structure": {"cell": {"a": 6.686}, "sites": [["Dy", "4a", 0, 0, 0], ["Pt", "4c", 0.25, 0.25, 0.25], ["Bi", "4b", 0.5, 0.5, 0.5]], "relaxed_in": "r²SCAN", "starting_structure": "a calculated one from the Materials Project"}, "ground_state": {"method": "r²SCAN", "program": "our DFT code", "energy_above_hull_meV_per_atom": 0, "magnetic_order_without_4f_moments": "none"}, "notes_on_the_results": {"notes": ["The crystal has no gap in HSE06, so its defects have no levels.", "The remaining notes are on the crystal's structure and ground state.", "The ground state's bands, in r²SCAN, touch or overlap only slightly, and that functional can close a real gap."]}, "run_times": {"this_calculation": ["Our DFT code, r²SCAN single point, 2 runs (3 atoms): 3 s (5×5×5 k-mesh) and 7 s (14×14×14 k-mesh) on 4 vCPUs (Intel Xeon).", "Our DFT code, HSE06 single point (3 atoms, 6×6×6 k-mesh): 9 s on 16 vCPUs (Intel Xeon).", "Together these used 3.1 vCPU-minutes."]}}